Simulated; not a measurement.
{"formula": "SrSc2O4", "space_group": "Cmcm", "property": "relaxed structure and formation energy", "method": {"name": "r²SCAN", "program": "dft", "known_error": "On oxides and halides in our tests, it missed measured formation enthalpies by 0.07 eV per atom and volumes by 1% on average. Its competing phases and elements may have used one too. Put on one zero, their energies agreed within 0.13 meV per atom in nine of ten, but about one magnetic run in fifty ended in another state."}, "notes": ["A learned potential took the relaxation's first steps, and DFT finished it. No distortion of lower symmetry was looked for, except any that an order of spins or orbitals brings, so the crystal may be unstable against one.", "The hull is built from a list of measured and predicted phases of these elements, in the same method. Most of those were relaxed by a learned potential and then loosely by DFT, which in a few left the potential's cell as it was.", "In our tests the cohesive energies of 22 transition metals missed by 0.4 eV per atom on average, and a compound carries its elements' errors in proportion.", "A label such as O1 counts that element's sites, in the structure's order.", "The formation energy is relative to fcc Sr (ferromagnetic in r²SCAN, unlike the real metal; the moments lower that metal by about 8 meV per Sr atom), hcp Sc (ferromagnetic in r²SCAN, unlike the real metal; the moments lower that metal by about 40 meV per Sc atom) and O₂ molecules.", "The relaxed crystal is itself among the listed phases, one from the Materials Project.", "The gap in r²SCAN is typically 20 to 30% too narrow, by our tests."], "values": {"formation_energy_eV_per_atom": -3.616, "energy_above_hull_meV_per_atom": 32, "cohesive_energy_eV_per_atom": 6.65, "band_gap_eV": 3.32, "gap_is_direct": false, "least_direct_gap_eV": 3.41, "density_g_per_cm3": 4.56, "volume_Å3_per_atom": 12.57, "magnetic_order": "none", "dimensions_of_bonding": 3, "is_polar": false, "nearest_neighbours_Å": {"Sc–O": 2.04, "Sr–O": 2.43}, "neighbours": {"Sr": "8 O (2 at 2.43, 4 at 2.57 and 2 at 2.89 Å) [1 more O at 3.38 Å]", "Sc": "6 O at 2.04 to 2.25 Å [ScO₆ octahedron, uneven bonds, angles 80 to 98°]", "O1": "4 Sc at 2.25 Å and 2 Sr at 2.89 Å", "O2": "2 Sc at 2.04 Å (138° apart) and 2 Sr at 2.43 Å", "O3": "3 Sc (2 at 2.11 and 1 at 2.14 Å) and 2 Sr at 2.57 Å"}, "shortest_distances_of_other_pairs_Å": {"Sr–Sr": 3.18, "Sc–Sc": 3.18, "Sr–Sc": 3.26}, "lowest_mixture_of_other_formulas": [{"formula": "Sc2O3", "space_group": "Ia-3", "share_of_atoms": 0.714, "formation_energy_eV_per_atom": -3.857, "structure_is_from": "the Materials Project"}, {"formula": "SrO", "space_group": "Fm-3m", "share_of_atoms": 0.286, "formation_energy_eV_per_atom": -2.976, "structure_is_from": "the Materials Project"}], "energy_above_that_mixture_meV_per_atom": -10}, "measured": ["Measured on SrSc2O4 (Pnma): density 4.59 g/cm³."], "structure": {"cell": {"a": 3.179, "b": 10.447, "c": 10.6}, "sites": [["Sr", "4c", 0, 0.1115, 0.25], ["Sc", "8f", 0, 0.3649, 0.0706], ["O", "4a", 0, 0, 0], ["O", "4c", 0, 0.4355, 0.25], ["O", "8f", 0, 0.2629, 0.6045]], "relaxed_in": "r²SCAN", "before_relaxation": {"source": "a calculated one from the Materials Project", "space_group": "Cmcm", "cell": {"a": 3.21, "b": 10.541, "c": 10.686}, "sites": [["Sr", "4c", 0, 0.1099, 0.25], ["Sc", "8f", 0, 0.3645, 0.0706], ["O", "4a", 0, 0, 0], ["O", "4c", 0, 0.4351, 0.25], ["O", "8f", 0, 0.2629, 0.6048]]}}, "notes_on_the_results": {"notes": ["Through its 8 O, Sr shares faces with 2 Sr, edges with 10 Sc, and corners with 2 Sr and 4 Sc. Through its 6 O, Sc shares edges with 5 Sr and 5 Sc, and corners with 2 Sr and 3 Sc (Sc–O–Sc 138 to 180°).", "The crystal lies 32 meV per atom above another structure of this formula, one from the Materials Project in space group Pnma. That structure has a formation energy of −3.647 eV per atom and 12.5 Å³ per atom, and is listed with 28 atoms in its primitive cell. On its own mesh of k-points, that structure's gap is 4.0 eV in r²SCAN.", "No moments survive from a start with parallel spins.", "The band gap is indirect, from Γ to the zone-boundary point k = (0, 1, 0). The least direct gap lies at the zone-boundary point k = (0, 1, 0). Here k is in the reciprocal axes of the conventional cell."]}, "run_times": {"relaxation_and_ground_state": ["The learned potential PET-MAD, first guess at the structure, which DFT may not use (14 atoms): 15 s on 4 vCPUs (Intel Xeon).", "r²SCAN single point, 2 runs (14 atoms): 11 s (80 k-points, spin-polarised) and 14 s (240 k-points) on 4 vCPUs (AMD EPYC).", "r²SCAN relaxation (14 atoms, 80 k-points, 6 steps): 15 s on 4 vCPUs (AMD EPYC).", "r²SCAN single point with band energies (14 atoms, 80 k-points, bands at 84 k-points): 8 s on 16 vCPUs (AMD EPYC).", "r²SCAN single point with band energies (14 atoms, 80 k-points, bands at 8 k-points): 8 s on 4 vCPUs (AMD EPYC).", "Together these used 6.3 vCPU-minutes."]}}